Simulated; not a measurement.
{"formula": "K3P6N11", "space_group": "P4_132", "property": "orbital make-up of the electronic states", "method": {"name": "r²SCAN, with Löwdin's projections of the states", "program": "our DFT code", "known_error": "In our tests on 61 crystals, our DFT code and VASP agreed within 0.05 eV on a centre and 1 point on a share nine times in ten, but another choice of orbitals often changes a share by 10 to 60% of itself, and typically moves a centre by 0.1 eV, or by 0.3 for an early metal's d and 0.7 for a metal's p."}, "notes": ["Our DFT code projects the states on free atoms' orbitals, made orthogonal by Löwdin's method, and our own script averages over energy, so counts and shares are approximate.", "A shell's centre is the mean energy of the middle 80% of its filled states, over all its element's atoms, and its marks are the means around their 10% and 90% points. Its count includes its share of the bonds, so a formally empty shell has one too.", "What a shell has below the lowest energy that is counted, as in the 2s bands of N, O and F, is left out, so its count can be short.", "Energies are from the valence-band top, and states are counted down to −12 eV, or −17 for K 3p. A shell may have gaps between its marks, so its centre is a mean and needn't be a level. Weight in a distant band can pull a mark far out, and the centre too.", "The shares of the highest filled and the lowest empty state are means over any states that are degenerate with them. Those within 0.3 eV can differ, since a flatter band nearby can outweigh that state.", "The remaining notes are on the crystal's structure and ground state.", "The gap in r²SCAN is typically 20 to 30% too narrow, by our tests."], "caution": "Some of these results are doubtful; see the notes after them.", "values": {"filled_shells": {"K 3p": {"electrons_per_atom": 6.0, "centre_eV": -12.54, "lower_mark_eV": -13.4, "upper_mark_eV": -12.1}, "P 3p": {"electrons_per_atom": 1.5, "centre_eV": -6.75, "lower_mark_eV": -9.9, "upper_mark_eV": -2.7}, "N 2p": {"electrons_per_atom": 4.4, "centre_eV": -3.41, "lower_mark_eV": -8.6, "upper_mark_eV": -0.7}}, "shares_within_0.3_eV_of_the_valence_band_top_percent": {"N 2p": 93, "P 3p": 2, "the rest": 5}, "shares_within_0.3_eV_of_the_conduction_band_bottom_percent": {"P 3p": 4, "N 2p": 4, "the rest": 92}, "shares_of_the_highest_filled_state_percent": {"N 2p": 95, "P 3p": 1, "the rest": 4}, "shares_of_the_lowest_empty_state_percent": {"P 3p": 3, "N 2p": 2, "the rest": 95}}, "structure": {"cell": {"a": 10.409}, "sites": [["K", "4a", 0.375, 0.375, 0.375], ["K", "8c", 0.7506, 0.7506, 0.7506], ["P", "24e", 0.0334, 0.8221, 0.5516], ["N", "8c", 0.2037, 0.2037, 0.2037], ["N", "12d", 0.125, 0.1976, 0.4476], ["N", "24e", 0.0139, 0.3556, 0.2791]], "relaxed_in": "r²SCAN", "starting_structure": "a calculated one from the Materials Project"}, "ground_state": {"method": "r²SCAN", "program": "our DFT code", "energy_above_hull_meV_per_atom": 0, "magnetic_order": "none"}, "notes_on_the_results": {"notes": ["The highest energy at which K 3p holds most of the states is −12.09 eV, and the next band begins 0.35 eV above that.", "The rest of the states lies in shells that aren't named, such as most elements' outer s, or in no orbital, as between the atoms. At the conduction-band bottom it is so large that the named shells are a poor description. Most metals' empty p shells aren't projected on, so their neighbours' counts and shares take in part of that weight."]}, "run_times": {"this_property": ["Our DFT code, r²SCAN single point with density of states (80 atoms, 3×3×3 k-mesh, 6×6×6 k-mesh for the density of states): 4.6 min on 16 vCPUs (AMD EPYC)."]}}